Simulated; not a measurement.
{"formula": "C4H12AlF5N10", "space_group": "Fdd2", "property": "orbital make-up of the electronic states", "method": {"name": "r²SCAN+rVV10, with Löwdin's projections of the states", "program": "our DFT code", "known_error": "In our tests on 61 crystals, our DFT code and VASP agreed within 0.05 eV on a centre and 1 point on a share nine times in ten, but another choice of orbitals often changes a share by 10 to 60% of itself, and typically moves a centre by 0.1 eV, or by 0.3 for an early metal's d and 0.7 for a metal's p."}, "notes": ["Our DFT code projects the states on free atoms' orbitals, made orthogonal by Löwdin's method, and our own script averages over energy, so counts and shares are approximate.", "A shell's centre is the mean energy of the middle 80% of its filled states, over all its element's atoms, and its marks are the means around their 10% and 90% points. Its count includes its share of the bonds, so a formally empty shell has one too.", "Energies are from the valence-band top, and states are counted down to −12 eV. A shell may have gaps between its marks, so its centre is a mean and needn't be a level. Weight in a distant band can pull a mark far out, and the centre too.", "The shares of the highest filled and the lowest empty state are means over any states that are degenerate with them. Those within 0.3 eV can differ, since a flatter band nearby can outweigh that state.", "The rest of the states lies in shells that aren't named, such as most elements' outer s, or in no orbital, as between the atoms.", "The remaining notes are on the crystal's structure and ground state.", "The gap in r²SCAN+rVV10 is typically 20 to 30% too narrow, by our tests."], "caution": "Some of these results are doubtful; see the notes after them.", "values": {"filled_shells": {"Al 3p": {"electrons_per_atom": 0.5, "centre_eV": -5.73, "lower_mark_eV": -7.4, "upper_mark_eV": -4.1}, "C 2p": {"electrons_per_atom": 1.9, "centre_eV": -6.99, "lower_mark_eV": -10.7, "upper_mark_eV": -3.1}, "N 2p": {"electrons_per_atom": 3.6, "centre_eV": -5.68, "lower_mark_eV": -10.0, "upper_mark_eV": -1.2}, "H 1s": {"electrons_per_atom": 0.4, "centre_eV": -8.16, "lower_mark_eV": -10.6, "upper_mark_eV": -6.5}, "F 2p": {"electrons_per_atom": 5.7, "centre_eV": -4.21, "lower_mark_eV": -6.5, "upper_mark_eV": -3.0}}, "shares_within_0.3_eV_of_the_valence_band_top_percent": {"N 2p": 87, "C 2p": 10, "F 2p": 1, "the rest": 2}, "shares_within_0.3_eV_of_the_conduction_band_bottom_percent": {"N 2p": 45, "C 2p": 41, "H 1s": 3, "the rest": 10}, "shares_of_the_highest_filled_state_percent": {"N 2p": 86, "C 2p": 10, "the rest": 2}, "shares_of_the_lowest_empty_state_percent": {"N 2p": 48, "C 2p": 40, "H 1s": 3, "the rest": 9}}, "structure": {"cell": {"a": 20.554, "b": 29.51, "c": 3.637}, "sites": [["Al", "8a", 0, 0, -0.0203], ["C", "16b", 0.0628, 0.1878, 0.7825], ["C", "16b", 0.0971, 0.1246, 0.5306], ["N", "16b", 0.0151, 0.1589, 0.8264], ["N", "16b", 0.0369, 0.1196, 0.6592], ["N", "16b", 0.0611, 0.2323, 0.8793], ["N", "16b", 0.1145, 0.168, 0.6044], ["N", "16b", 0.1174, 0.3436, 0.6128], ["H", "16b", 0.0133, 0.0901, 0.7254], ["H", "16b", 0.0252, 0.2388, 1.0636], ["H", "16b", 0.0701, 0.3489, 0.5383], ["H", "16b", 0.1045, 0.2465, 0.9572], ["H", "16b", 0.0943, 0.4332, 0.746], ["H", "16b", 0.1109, 0.0647, 0.267], ["F", "8a", 0, 0, 0.479], ["F", "16b", 0.0335, 0.4436, 0.4784], ["F", "16b", 0.0806, 0.0226, 0.9764]], "relaxed_in": "r²SCAN+rVV10", "starting_structure": "a measured one from the Crystallography Open Database"}, "ground_state": {"method": "r²SCAN+rVV10", "program": "our DFT code", "energy_above_hull_meV_per_atom": 84, "magnetic_order": "none"}, "notes_on_the_results": {"notes": ["What a shell has below the lowest energy that is counted, as in the 2s bands of N, O and F, is left out, so its count can be short. That limit may run through a band here, so the marks and centres of C 2p, N 2p and H 1s may depend on it."]}, "run_times": {"this_property": ["Our DFT code, r²SCAN+rVV10 single point with density of states (64 atoms, 7×7×7 k-mesh, 16×16×16 k-mesh for the density of states): 18 min on 16 vCPUs (AMD EPYC)."]}}